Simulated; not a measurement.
{"formula": "Ni2SiO4", "space_group": "Pnma", "property": "electronic permittivity and Born charges", "method": {"name": "HSE06 perturbation theory, with the ions held, on the structure from r²SCAN+U (U = 2.4 eV on Ni), in its magnetic order and averaged over that order's domains", "program": "dft", "known_error": "In our tests of HSE06 on 15 magnetic insulators, beside four in which it gave no value or didn't finish, the electronic permittivity was typically 6% from the measured one, and no crystal's mean error was much over 10%, except in two compounds of Eu, whose values were 20 and 51% too high."}, "notes": ["The indices and the reflectance, at normal incidence, hold well below the gap and above the vibrations, and the polarisability is by Clausius and Mossotti's relation. A single permittivity is a mean over directions, and the single index and the reflectance follow from the mean electronic permittivity. The principal indices are listed lowest first, and the birefringence is their spread.", "Tensors have x along a and y in the plane of a and b, and a Born tensor is that of the atom at its site's listed position, with a row for each direction of the field. An element's sites are numbered in the structure's order.", "The structure's stability wasn't tested in HSE06.", "The remaining notes are on the crystal's structure and ground state.", "In our tests on oxides of divalent Mn or Ni, the gap in r²SCAN with a U was mostly too narrow, by up to 1.8 eV.", "r²SCAN+U can choose the wrong magnetic order, or give one to a crystal that really has none."], "values": {"electronic_permittivity": 3.52, "refractive_index": 1.88, "principal_refractive_indices": [1.852, 1.869, 1.908], "birefringence": 0.056, "reflectance_below_the_gap": 0.093, "electronic_polarisability_Å3_per_formula_unit": 7.74, "electronic_permittivity_tensor": [[3.43, 0, 0], [0, 3.49, 0], [0, 0, 3.64]], "born_charges_e": [{"site": "Ni1", "mean": 2.0, "tensor": [[1.74, -0.35, 0.11], [-0.37, 2.05, -0.23], [0.07, -0.14, 2.21]]}, {"site": "Ni2", "mean": 2.2, "tensor": [[2.44, 0, 0.13], [0, 2.18, 0], [0.04, 0, 1.97]]}, {"site": "Si", "mean": 3.16, "tensor": [[2.77, 0, 0.01], [0, 3.02, 0], [-0.04, 0, 3.7]]}, {"site": "O1", "mean": -1.82, "tensor": [[-2.01, 0, 0.06], [0, -1.66, 0], [0.13, 0, -1.79]]}, {"site": "O2", "mean": -1.87, "tensor": [[-1.52, 0, -0.02], [0, -1.54, 0], [-0.03, 0, -2.57]]}, {"site": "O3", "mean": -1.83, "tensor": [[-1.71, 0.19, 0.04], [0.18, -2.02, 0.04], [-0.04, 0.15, -1.76]]}]}, "measured": ["Measured: refractive index 2.019 (orthorhombic, at 589 nm, greatest principal value).", "Measured: refractive index 1.987 (orthorhombic, at 589 nm, middle principal value).", "Measured: refractive index 1.976 (orthorhombic, at 589 nm, least principal value)."], "structure": {"cell": {"a": 10.139, "b": 5.92, "c": 4.735}, "sites": [["Ni", "4a", 0, 0, 0], ["Ni", "4c", 0.2268, 0.25, 0.4928], ["Si", "4c", 0.4058, 0.25, 0.9267], ["O", "4c", 0.055, 0.25, 0.7171], ["O", "4c", 0.4065, 0.25, 0.2683], ["O", "8d", 0.163, 0.5301, 0.2744]], "relaxed_in": "r²SCAN+U (U = 2.4 eV on Ni)", "starting_structure": "a measured one from the Crystallography Open Database"}, "ground_state": {"method": "r²SCAN+U", "program": "dft", "energy_above_hull_meV_per_atom": 0, "magnetic_order": "antiferromagnetic"}, "run_times": {"this_property": ["HSE06 single point (56 atoms, 8 k-points, spin-polarised): 21 min on 16 vCPUs (AMD EPYC).", "HSE06 DFPT permittivity and Born charges with their ground state (56 atoms, 8 k-points, spin-polarised): 34 min on 32 vCPUs (AMD EPYC).", "Together these used 24 vCPU-hours."]}}